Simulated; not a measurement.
{"material": "amorphous Ti₅₉Si₄₁ oxide", "family": "optical oxide films and glasses", "design": {"base": "Ti", "second": "Si", "second_percent": 41, "third": null, "third_percent": 0, "fourth": null, "fourth_percent": 0}, "nominal_atomic_percent": {"O": 66.67, "Si": 13.67, "Ti": 19.67}, "method": "One cell of this glass, which learned potentials quenched from the melt and DFT then relaxed. One cell's values scatter about the glass's. Springs kept the hot anions from pairing. So fast a quench leaves more disorder than a real glass has, and the composition may really crystallise or unmix. VASP then calculated the cells in r²SCAN+rVV10 at one k-point, without spin. A cell counts as relaxed if no force is over 0.15 eV/Å. A learned potential proposes how the ions follow a strain or a field, and directions in which it slides are pinned. That can leave one cell's modulus a fifth too high. The moduli are Voigt's averages, an upper bound. Neighbours are counted within 1.32 times the cation's usual distance to its three nearest anions, and their means are over the cations. The mean bond length averages each kind of bond's median. The formation energy is from the elements' crystals and molecules, whose runs had their own cutoff and k-meshes, with no correction. The electrons' responses are plain r²SCAN's. The spectrum is of independent electrons on a finer mesh, with the empty bands raised by HSE06's shift. Tauc's line is fitted where α is 30,000 to 200,000 per cm, and no gap is given where it ends well below the cells' lowest transitions. The index is at 633 nm, from ε∞ in a finite field, with that spectrum's dispersion.", "check_against_measurements": {"summary": "Against measurements on dense films and bulk glasses of oxides and oxynitrides, this method's mean error, and its root-mean-square error in a change, were: density 1% low and 5% (45 cases); Young's modulus 18% low and 21% (29 cases); index 1% high and 3% (34 cases); dielectric constant κ 3% low and 37% (76 cases); Tauc gap 13% low and 23% (31 cases, and 1 with no value). Over amorphous materials of all sorts, they were 1% high and 2% for 50 bond lengths, and 1% high and 13% for 53 coordination numbers. No formation energy or thermal conductivity was compared.", "properties": {"density": {"bar": "met", "least_change_taken_as_resolved": "12%"}, "Young's modulus": {"bar": "missed, with an error in a change of 21% (23% among films), against a bar of 11% and 64% for predicting no change", "least_change_taken_as_resolved": "26%"}, "refractive index": {"bar": "missed, with an error in a change of 4.1% among films, against a bar of 3.5% and 19% for predicting no change", "least_change_taken_as_resolved": "7%"}, "dielectric constant κ": {"bar": "missed, with an error in a change of 37% (45% among films), against a bar of 15% and 90% for predicting no change", "least_change_taken_as_resolved": "57%"}, "Tauc gap": {"bar": "missed, with an error in a change of 23%, against a bar of 9% and 39% for predicting no change", "least_change_taken_as_resolved": "26%"}, "mean bond length": {"bar": "missed, with an error in a change of 2.7% among films, against a bar of 2% and 22% for predicting no change", "least_change_taken_as_resolved": "4%"}, "mean coordination number": {"bar": "missed, with an error in a change of 13% (15% among films), against a bar of 10% and 69% for predicting no change", "least_change_taken_as_resolved": "17%"}}}, "atoms_in_the_cell": {"O": 68, "Si": 14, "Ti": 20}, "density_g_per_cm3": 2.984, "youngs_modulus_gpa": 73.166, "mean_coordination": 4.676, "mean_bond_length_angstrom": 1.808, "formation_energy_ev_per_atom": -3.117, "static_dielectric_constant": 10.233, "refractive_index": 1.922, "tauc_gap_ev": 4.327, "bulk_modulus_gpa": 50.632, "shear_modulus_gpa": 29.053, "electronic_dielectric_constant": 3.539, "hse06_gap_between_levels_at_gamma_ev": 4.338, "failures": [], "structure_from_the_learned_potential": {"cubic_cell_side_angstrom": 11.008, "positions_angstrom": {"O": [[5.334, 2.108, 4.606], [4.034, 6.841, 3.163], [8.799, 1.89, 10.704], [0.599, 6.43, 0.909], [7.889, 8.296, 8.425], [4.463, 2.805, 9.173], [7.642, 9.586, 5.881], [3.096, 1.159, 5.618], [9.609, 10.024, 4.569], [4.312, 3.185, 2.197], [4.81, 6.787, 0.98], [5.835, 5.942, 9.703], [1.725, 2.842, 2.648], [7.42, 10.529, 0.501], [10.021, 7.748, 3.885], [7.789, 1.084, 5.108], [1.455, 6.5, 9.402], [7.277, 9.173, 3.19], [2.933, 5.501, 5.107], [9.635, 5.208, 5.317], [5.418, 9.399, 7.764], [0.255, 9.885, 2.152], [3.722, 4.524, 10.874], [2.025, 4.003, 8.62], [2.874, 1.831, 0.454], [6.054, 2.327, 10.975], [3.456, 0.913, 3.028], [9.285, 5.352, 1.822], [8.906, 0.938, 2.095], [9.94, 10.619, 0.003], [1.217, 10.507, 4.84], [2.962, 9.74, 6.631], [9.584, 8.188, 1.254], [1.199, 7.642, 5.043], [5.395, 5.225, 6.09], [7.333, 6.772, 0.769], [6.995, 3.651, 9.012], [7.443, 3.63, 5.305], [0.104, 2.062, 9.315], [7.392, 7.093, 5.908], [1.209, 0.501, 7.366], [7.718, 6.545, 3.591], [2.749, 7.93, 0.224], [6.741, 0.305, 9.1], [7.771, 3.321, 2.314], [4.456, 7.575, 5.742], [0.132, 2.727, 6.221], [9.731, 2.654, 3.994], [6.125, 0.944, 2.389], [10.333, 3.07, 1.539], [3.339, 6.044, 7.635], [9.745, 7.64, 6.703], [0.462, 8.69, 10.58], [9.484, 0.384, 6.945], [0.508, 5.635, 3.359], [2.6, 5.207, 2.194], [6.182, 1.961, 7.036], [5.892, 5.01, 3.386], [9.034, 3.167, 7.479], [8.243, 5.719, 7.896], [4.723, 9.546, 1.776], [4.906, 10.48, 4.75], [5.881, 8.542, 10.387], [6.032, 4.582, 0.995], [2.024, 8.246, 2.867], [0.744, 5.712, 7.027], [9.438, 4.399, 9.794], [1.1, 3.863, 0.106]], "Si": [[3.043, 2.118, 2.033], [4.216, 0.92, 4.467], [6.666, 2.178, 5.521], [9.176, 2.479, 2.52], [4.011, 6.071, 6.171], [6.004, 7.03, 10.892], [10.589, 9.36, 0.75], [8.716, 0.509, 0.52], [8.282, 7.221, 7.298], [2.08, 11.005, 6.13], [1.881, 5.546, 8.171], [8.676, 10.829, 5.671], [1.331, 7.336, 10.753], [8.447, 4.256, 8.523]], "Ti": [[7.491, 5.5, 2.067], [0.935, 4.281, 1.928], [10.777, 1.576, 7.555], [10.309, 3.028, 10.578], [4.621, 9.297, 6.157], [6.106, 1.947, 8.834], [8.239, 8.415, 4.483], [0.415, 9.253, 3.865], [6.087, 2.618, 1.697], [5.457, 4.226, 10.215], [10.26, 6.775, 2.185], [2.205, 6.506, 3.764], [2.701, 3.233, 10.149], [10.856, 6.58, 5.733], [6.383, 10.22, 1.993], [9.591, 3.469, 5.617], [3.587, 8.161, 1.805], [6.804, 5.412, 4.972], [6.636, 9.478, 9.028], [4.433, 5.26, 2.095]]}}, "structure_relaxed_by_dft": {"cubic_cell_side_angstrom": 11.071, "positions_angstrom": {"O": [[5.388, 2.102, 4.655], [4.035, 6.87, 3.156], [8.882, 1.894, 10.764], [0.613, 6.466, 0.91], [7.895, 8.313, 8.471], [4.516, 2.8, 9.225], [7.701, 9.629, 5.915], [3.119, 1.162, 5.616], [9.683, 10.045, 4.623], [4.363, 3.221, 2.219], [4.741, 6.81, 0.926], [5.957, 5.954, 9.823], [1.751, 2.869, 2.624], [7.472, 10.614, 0.567], [10.065, 7.779, 3.869], [7.848, 1.081, 5.129], [1.556, 6.549, 9.502], [7.365, 9.225, 3.233], [2.877, 5.542, 5.12], [9.748, 5.237, 5.374], [5.437, 9.418, 7.753], [0.229, 9.84, 2.167], [3.792, 4.513, 10.93], [2.073, 4.056, 8.682], [2.94, 1.873, 0.458], [6.111, 2.371, 11.056], [3.51, 0.943, 3.032], [9.278, 5.432, 1.774], [8.988, 0.997, 2.114], [9.987, 10.67, 0.043], [1.247, 10.541, 4.837], [2.993, 9.805, 6.63], [9.607, 8.194, 1.227], [1.16, 7.674, 5.061], [5.359, 5.246, 6.083], [7.263, 6.914, 0.915], [7.049, 3.646, 9.072], [7.472, 3.658, 5.345], [0.115, 2.082, 9.332], [7.376, 7.112, 5.969], [1.224, 0.511, 7.356], [7.78, 6.551, 3.678], [2.713, 8.068, 0.283], [6.722, 0.27, 9.191], [7.813, 3.365, 2.346], [4.427, 7.609, 5.712], [0.13, 2.751, 6.263], [9.778, 2.716, 4.014], [6.176, 0.967, 2.427], [10.38, 3.163, 1.537], [3.349, 6.104, 7.649], [9.734, 7.677, 6.7], [0.415, 8.713, 10.623], [9.54, 0.4, 6.967], [0.496, 5.647, 3.314], [2.62, 5.237, 2.172], [6.271, 1.949, 7.091], [5.9, 5.084, 3.408], [9.068, 3.183, 7.5], [8.289, 5.728, 7.935], [4.808, 9.563, 1.819], [4.936, 10.535, 4.755], [5.871, 8.586, 10.409], [6.081, 4.626, 1.026], [2.047, 8.276, 2.928], [0.739, 5.8, 7.15], [9.509, 4.396, 9.828], [1.13, 3.852, 0.083]], "Si": [[3.09, 2.153, 2.044], [4.259, 0.926, 4.48], [6.73, 2.181, 5.562], [9.24, 2.547, 2.531], [3.982, 6.11, 6.166], [6.001, 7.094, 10.981], [10.618, 9.377, 0.748], [8.778, 0.528, 0.552], [8.286, 7.235, 7.342], [2.098, 11.067, 6.12], [1.918, 5.604, 8.25], [8.736, 10.878, 5.695], [1.337, 7.398, 10.832], [8.495, 4.261, 8.564]], "Ti": [[7.507, 5.564, 2.114], [0.972, 4.319, 1.895], [10.851, 1.571, 7.578], [10.398, 3.04, 10.62], [4.633, 9.331, 6.144], [6.144, 1.934, 8.89], [8.303, 8.434, 4.529], [0.414, 9.26, 3.9], [6.144, 2.638, 1.727], [5.539, 4.237, 10.303], [10.301, 6.806, 2.18], [2.182, 6.532, 3.742], [2.765, 3.235, 10.185], [10.921, 6.618, 5.825], [6.444, 10.288, 2.058], [9.653, 3.495, 5.654], [3.617, 8.212, 1.827], [6.802, 5.436, 5.016], [6.627, 9.505, 9.036], [4.458, 5.294, 2.094]]}}, "run_times": ["melt and quench on the learned potential PET-MAD-S 1.6 (with VASP's single points, to correct its pressure), 6 runs (99 to 102 atoms): 6,493 to 9,279 s each on 4 vCPUs (AMD EPYC).", "r²SCAN+rVV10 relaxation in VASP, 6 runs (99 to 102 atoms): 266 to 2,170 s each on 16 vCPUs (AMD EPYC, Intel Xeon).", "r²SCAN response to a field in VASP, 4 runs (102 atoms): 2,066 to 2,702 s each on 16 vCPUs (AMD EPYC).", "r²SCAN response to a field in VASP (again, by damped steps, as the Born charges had missed their sum rule), 3 runs (102 atoms): 1,413 to 3,300 s each on 16 vCPUs (AMD EPYC, Intel Xeon).", "r²SCAN+rVV10 force constants in VASP, 4 runs (102 atoms): 668 to 1,151 s each on 16 vCPUs (AMD EPYC, Intel Xeon).", "r²SCAN+rVV10 elastic constants in VASP, 6 runs (99 to 102 atoms): 997 to 2,091 s each on 16 vCPUs (AMD EPYC, Intel Xeon).", "HSE06 levels in VASP, 4 runs (102 atoms): 197 to 332 s each on 16 vCPUs (AMD EPYC, Intel Xeon).", "r²SCAN optical spectrum in VASP, 4 runs (102 atoms): 674 to 957 s each on 16 vCPUs (AMD EPYC)."]}